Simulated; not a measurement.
{"formula": "Na6MnI2Br6", "space_group": "Fm-3m", "property": "Bader charges", "method": {"name": "r²SCAN+U+rVV10 (U = 1.7 eV on Mn), with Bader's analysis of the density", "program": "our DFT code", "known_error": "In our tests on over 100 crystals, our DFT code's and VASP's mean charges of an element differed by 0.01 e in the median, and by about 0.3 e at most, in perchlorates, where our DFT code's match a calculation with all the electrons."}, "notes": ["A Bader charge is not an oxidation state: in a salt it's usually smaller, and in an alloy it also counts how the atoms share the space.", "Our own script averages the atoms' charges, and gives any maximum of the density on a bond between two like atoms of a non-metal or metalloid to those atoms.", "The values leave out spin–orbit coupling.", "The remaining notes are on the crystal's structure and ground state.", "In our tests on five chlorides and bromides, the gap in r²SCAN with a U was up to 1.5 eV too narrow.", "r²SCAN+U+rVV10 can choose the wrong magnetic order, or give one to a crystal that really has none."], "caution": "The crystal's structure or ground state is in some doubt; see the notes after the results.", "values": {"mean_charges_e": {"Na": 0.87, "Mn": 1.36, "I": -0.84, "Br": -0.82}, "mean_basin_volumes_Å3": {"Na": 9.8, "Mn": 12.7, "I": 51.0, "Br": 42.4}}, "structure": {"cell": {"a": 12.069}, "sites": [["Na", "24d", 0, 0.25, 0.25], ["Mn", "4a", 0, 0, 0], ["I", "8c", 0.25, 0.25, 0.25], ["Br", "24e", 0.2272, 0, 0]], "relaxed_in": "r²SCAN+U+rVV10 (U = 1.7 eV on Mn)", "starting_structure": "a calculated one, made by putting other elements into a structure from the Materials Project or the Crystallography Open Database and relaxing it with the learned potential PET-OMat"}, "ground_state": {"method": "r²SCAN+U+rVV10", "program": "our DFT code", "energy_above_hull_meV_per_atom": 33, "magnetic_order": "antiferromagnetic", "kind_of_order_is_decided_in_this_method": false}, "notes_on_the_results": {"notes": ["The basins leave out 3% of the cell, where the density is under 0.001 electrons per bohr³.", "The remaining notes are on the crystal's structure and ground state.", "The magnetic order is undecided, since the lowest states are too close to rank with confidence. The spins lie 8.5 Å or more apart and hardly couple, so they would be paramagnetic at all but the lowest temperatures.", "The gap depends on the order: in r²SCAN+U+rVV10 and on the same k-points, another state, with a net moment of 5.0 μB per formula unit, has a gap that is 0.16 eV narrower."]}, "run_times": {"this_property": ["Our DFT code, r²SCAN+U+rVV10 single point with Bader charges (30 atoms, 54 k-points, spin-polarised): 56 s on 16 vCPUs (Intel Xeon)."]}}